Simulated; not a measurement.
{"formula": "SrSn3Br8", "space_group": "R-3m", "property": "band gap under pressure", "method": {"name": "r²SCAN+rVV10, from cells of slightly less and more volume with the shape and atoms relaxed, at 0 K", "program": "dft", "known_error": "In our tests of r²SCAN on nine mostly stiff crystals without moments, the gap's dE/d ln V was on average 1.0 eV from the measured one and its dE/dP 7 meV per GPa, though a soft crystal's error per GPa can be many times that."}, "notes": ["Its molecules, chains or layers are only weakly bound to one another, so the modulus, and any slope per GPa, is rough.", "The slopes leave out spin–orbit coupling, which can change them.", "The remaining notes are on the crystal's structure and ground state.", "The gap of a halide in r²SCAN+rVV10 is typically 25 to 35% too narrow, by our tests."], "values": {"gap_slope_with_pressure_meV_per_GPa": -64.8, "gap_slope_with_log_volume_eV": 1.03, "least_direct_gap_slope_with_log_volume_eV": 2.35, "hydrostatic_bulk_modulus_GPa": 16.0}, "structure": {"cell": {"a": 8.805, "c": 18.485}, "sites": [["Sr", "3a", 0, 0, 0], ["Sn", "9e", 0.5, 0, 0], ["Br", "6c", 0, 0, 0.2455], ["Br", "18h", 0.1642, 0.8358, 0.58]], "relaxed_in": "r²SCAN+rVV10", "starting_structure": "a calculated one from the Alexandria database"}, "ground_state": {"method": "r²SCAN+rVV10", "program": "dft", "energy_above_hull_meV_per_atom": 52, "band_gap_eV": 2.42, "band_gap_with_spin_orbit_eV": 2.37, "magnetic_order": "none"}, "notes_on_the_results": {"notes": ["With 2% less and more volume (steps of 0.02 in ln V), and the shape and atoms relaxed, the pressure changes by +0.35 and −0.29 GPa, which is a bulk modulus of 16.0 GPa. Each 1% of volume changes a by 0.14% and c by 0.71%.", "The r²SCAN+rVV10 gap changes by −21 meV when squeezed and by +20 meV when stretched, so dE/d ln V is 1.03 eV and dE/dP is −64.8 meV per GPa.", "The least direct gap changes by −47 meV when squeezed and by +47 meV when stretched, so its dE/d ln V is 2.35 eV and its dE/dP is −147.0 meV per GPa."]}, "run_times": {"this_property": ["r²SCAN+rVV10 relaxation in a fixed cell, 5 runs (12 atoms, 98 k-points): from 4 s (1 step) to 15 s (3 steps) on 16 vCPUs, summing to 42 s.", "r²SCAN+rVV10 single point with band energies, 3 runs (12 atoms, 3×3×3 k-mesh, bands at 25 k-points): 15 s each on 4 vCPUs (Intel Xeon), summing to 45 s.", "Together these used 14 vCPU-minutes."]}}